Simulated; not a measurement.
{"formula": "Ba6N3H2I", "space_group": "P-3m1", "property": "electric field gradients and quadrupole couplings", "method": {"name": "r²SCAN+rVV10", "program": "dft", "known_error": "In our tests on 74 crystals, 83 quadrupole couplings of various elements lay typically 10% from the measured ones, and within 25% four times in five, though small ones can be far off."}, "notes": ["The gradients are for atoms at rest. Vzz is the tensor's principal value of largest size. A coupling is the size of eQVzz/h, for the isotope's tabulated quadrupole moment Q (Stone, IAEA, INDC(NDS)-0833, 2021). A site's number counts its element's sites in the structure's order.", "Spin–orbit coupling is left out, which can move the gradients at and beside I. In our tests it moved some heavy elements' by next to nothing, and Bi's in Bi₂Se₃ by over half.", "Our tests had no ²H, and no ¹⁴N in a molecule. Where water or a CH₃, NH₃ or NH₄ group turns, a measured coupling is an average, and can be far smaller.", "The remaining notes are on the crystal's structure and ground state.", "The gap in r²SCAN+rVV10 is typically 20 to 30% too narrow, by our tests."], "values": {"sites": {"Ba1": {"Vzz_1e21_V_per_m2": 4.45, "asymmetry": 0.0, "isotope": "137Ba", "quadrupole_coupling_size_MHz": 25.4, "highest_NQR_line_MHz": 12.7}, "Ba2": {"Vzz_1e21_V_per_m2": 4.65, "asymmetry": 0.0, "isotope": "137Ba", "quadrupole_coupling_size_MHz": 26.5, "highest_NQR_line_MHz": 13.3}, "Ba3": {"Vzz_1e21_V_per_m2": -1.76, "asymmetry": 0.0, "isotope": "137Ba", "quadrupole_coupling_size_MHz": 10.1, "highest_NQR_line_MHz": 5.03}, "N1": {"Vzz_1e21_V_per_m2": 0.43, "asymmetry": 0.0, "isotope": "14N", "quadrupole_coupling_size_MHz": 0.211, "highest_NQR_line_MHz": 0.158}, "N2": {"Vzz_1e21_V_per_m2": 0.64, "asymmetry": 0.0, "isotope": "14N", "quadrupole_coupling_size_MHz": 0.314, "highest_NQR_line_MHz": 0.236}, "H": {"Vzz_1e21_V_per_m2": 0.028, "asymmetry": 0.0, "isotope": "2H", "quadrupole_coupling_size_MHz": 0.0019, "highest_NQR_line_MHz": 0.0015}, "I": {"Vzz_1e21_V_per_m2": 16.6, "asymmetry": 0.0, "Vzz_axis": "along c", "isotope": "127I", "quadrupole_coupling_size_MHz": 277, "highest_NQR_line_MHz": 83.0}}}, "structure": {"cell": {"a": 4.056, "c": 21.941}, "sites": [["Ba", "2c", 0, 0, 0.2401], ["Ba", "2d", "1/3", "2/3", 0.0675], ["Ba", "2d", "1/3", "2/3", 0.6252], ["N", "1a", 0, 0, 0], ["N", "2d", "1/3", "2/3", 0.3079], ["H", "2d", "1/3", "2/3", 0.8461], ["I", "1b", 0, 0, 0.5]], "relaxed_in": "r²SCAN+rVV10", "starting_structure": "a calculated one, made by putting other elements into a structure from the Materials Project or the Crystallography Open Database and relaxing it with the learned potential PET-OMat"}, "ground_state": {"method": "r²SCAN+rVV10", "program": "dft", "energy_above_hull_meV_per_atom": 19, "magnetic_order": "none"}, "notes_on_the_results": {"notes": ["By Löwdin's projections, I's p orbital along the axis of Vzz holds 1.70 electrons, and the two across it 1.81 each on average. These counts move charge from anions to cations, so they compare only between sites with like neighbours, and to about 0.03 electron. In our tests an imbalance of under 0.2 electron followed the gradient poorly."]}, "run_times": {"this_property": ["r²SCAN+rVV10 single point with electric field gradients (12 atoms, 162 k-points): 33 s on 4 vCPUs (Intel Xeon).", "r²SCAN+rVV10 single point (12 atoms, 162 k-points): 40 s on 4 vCPUs (Intel Xeon).", "Together these used 4.9 vCPU-minutes."]}}